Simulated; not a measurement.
{"material": "amorphous La₄₀Zr₃₂Hf₂₈ oxynitride with 22% N", "family": "amorphous high-κ oxides", "design": {"base": "Zr", "second": "Hf", "second_percent": 28, "third": "La", "third_percent": 40, "fourth": null, "fourth_percent": 0, "nitrogen": 22}, "nominal_atomic_percent": {"Hf": 10.68, "La": 15.26, "N": 13.61, "O": 48.25, "Zr": 12.21}, "method": "The learned potential PET-MAD-S 1.6 cooled 6 melts of about 100 atoms (starting temperature 4400 to 4500 K) at 98 to 99 K/ps, with its pressure corrected to DFT's, to 45% of their starting temperature, and then to 300 K in a few ps. r²SCAN+rVV10 then relaxed each glass's atoms and volume at 0 K. Springs kept the hot anions from pairing. So fast a quench leaves more disorder than a real glass has, and the composition may really crystallise or unmix. VASP then calculated the cells in r²SCAN+rVV10 at one k-point, without spin. A cell counts as relaxed if no force is over 0.15 eV/Å. A learned potential proposes how the ions follow a strain or a field, and directions in which it slides are pinned. That can leave one cell's modulus a fifth too high. The moduli are Voigt's averages, an upper bound. Neighbours are counted within 1.32 times the cation's usual distance to its three nearest anions, and their means are over the cations. The mean bond length averages each kind of bond's median. The formation energy is from the elements' crystals and molecules, whose runs had their own cutoff and k-meshes, with no correction. The electrons' responses are plain r²SCAN's. The spectrum is of independent electrons on a finer mesh, with the empty bands raised by HSE06's shift. Tauc's line is fitted where α is 30,000 to 200,000 per cm, and no gap is given where it ends well below the cells' lowest transitions. The index is at 633 nm, from ε∞ in a finite field, with that spectrum's dispersion.", "check_against_measurements": {"summary": "Against measurements on dense films and bulk glasses of oxides and oxynitrides, this method's mean error, and its root-mean-square error in a change, were: density 1% low and 5% (45 cases); Young's modulus 18% low and 21% (29 cases); index 1% high and 3% (34 cases); dielectric constant κ 3% low and 37% (76 cases); Tauc gap 13% low and 23% (31 cases, and 1 with no value). Over amorphous materials of all sorts, they were 1% high and 2% for 50 bond lengths, and 1% high and 13% for 53 coordination numbers. No formation energy or thermal conductivity was compared.", "properties": {"density": {"bar": "met", "least_change_taken_as_resolved": "12%"}, "Young's modulus": {"bar": "missed, with an error in a change of 21% (23% among films), against a bar of 11% and 64% for predicting no change", "least_change_taken_as_resolved": "26%"}, "refractive index": {"bar": "missed, with an error in a change of 4.1% among films, against a bar of 3.5% and 19% for predicting no change", "least_change_taken_as_resolved": "7%"}, "dielectric constant κ": {"bar": "missed, with an error in a change of 37% (45% among films), against a bar of 15% and 90% for predicting no change", "least_change_taken_as_resolved": "57%"}, "Tauc gap": {"bar": "missed, with an error in a change of 23%, against a bar of 9% and 39% for predicting no change", "least_change_taken_as_resolved": "26%"}, "mean bond length": {"bar": "missed, with an error in a change of 2.7% among films, against a bar of 2% and 22% for predicting no change", "least_change_taken_as_resolved": "4%"}, "mean coordination number": {"bar": "missed, with an error in a change of 13% (15% among films), against a bar of 10% and 69% for predicting no change", "least_change_taken_as_resolved": "17%"}}}, "known_limit": "In the comparison with measurements, five of nine films with much La or Zr had a calculated κ of 1.6 to 1.8 times the measured one, though two of LaLuO₃ had a third too little. So a rise in κ that comes from adding either may not be real.", "density_g_per_cm3": {"mean": 6.747, "standard_error": 0.061, "cells": 6}, "youngs_modulus_gpa": {"mean": 100.532, "standard_error": 4.417, "cells": 6}, "refractive_index": {"mean": 2.237, "standard_error": 0.016, "cells": 4}, "static_dielectric_constant": {"mean": 22.108, "standard_error": 0.675, "cells": 4}, "tauc_gap_ev": {"mean": 3.797, "standard_error": 0.11, "cells": 4}, "mean_coordination": {"mean": 6.075, "standard_error": 0.049, "cells": 6}, "mean_bond_length_angstrom": {"mean": 2.28, "standard_error": 0.002, "cells": 6}, "formation_energy_ev_per_atom": {"mean": -3.229, "standard_error": 0.004, "cells": 6}, "reuss_lower_bound_on_youngs_modulus_gpa": 91.66, "neighbours": {"Hf": {"N": {"number": 1.641, "median_distance_angstrom": 2.096}, "O": {"number": 3.859, "median_distance_angstrom": 2.083}}, "La": {"N": {"number": 1.165, "median_distance_angstrom": 2.575}, "O": {"number": 5.615, "median_distance_angstrom": 2.477}}, "N": {"Hf": {"number": 1.296, "median_distance_angstrom": 2.096}, "La": {"number": 1.309, "median_distance_angstrom": 2.575}, "Zr": {"number": 1.469, "median_distance_angstrom": 2.128}}, "O": {"Hf": {"number": 0.855, "median_distance_angstrom": 2.083}, "La": {"number": 1.768, "median_distance_angstrom": 2.477}, "Zr": {"number": 1.028, "median_distance_angstrom": 2.124}}, "Zr": {"N": {"number": 1.63, "median_distance_angstrom": 2.128}, "O": {"number": 4.068, "median_distance_angstrom": 2.124}}}, "spectrum": {"note": "Near and below the gap it includes the defect states that so fast a quench leaves.", "photon_energy_ev": [2.8, 3.3, 3.8, 4.3, 4.8, 5.3, 5.8, 6.3, 6.8], "epsilon_2": [0.0, 0.0, 0.022, 0.403, 1.482, 2.656, 3.581, 4.338, 4.985]}, "notes_on_the_results": {"remarks": ["HSE06's highest filled and lowest empty levels at Γ, which may be a defect's, lie 3.98, 3.93, 3.66, 3.99 eV apart in the cells. It puts the six levels on each side of the gap 0.88 eV further apart, on average, than r²SCAN does.", "Tauc's line is fitted to the cells' mean r²SCAN spectrum of independent electrons, raised by that much, where α is 30,000 to 200,000 cm⁻¹. α first reaches 10,000 cm⁻¹ at 4.10 eV and 100,000 cm⁻¹ at 4.65 eV.", "The cells' own indices are 2.212, 2.209, 2.254, 2.274, and those cells' mean density is 6.777 g/cm³."]}, "run_times": ["melt and quench on the learned potential PET-MAD-S 1.6 (with VASP's single points, to correct its pressure), 6 runs (97 to 102 atoms): 5,300 to 6,584 s each on 4 vCPUs (AMD EPYC, Intel Xeon).", "r²SCAN+rVV10 relaxation in VASP, 6 runs (97 to 102 atoms): 412 to 805 s each on 16 vCPUs (AMD EPYC, Intel Xeon).", "r²SCAN response to a field in VASP, 4 runs (97 to 102 atoms): 2,368 to 4,978 s each on 16 vCPUs (AMD EPYC, Intel Xeon).", "r²SCAN+rVV10 force constants in VASP, 4 runs (97 to 102 atoms): 975 to 1,691 s each on 16 vCPUs (AMD EPYC).", "r²SCAN+rVV10 elastic constants in VASP, 6 runs (97 to 102 atoms): 1,676 to 3,896 s each on 16 vCPUs (AMD EPYC, Intel Xeon).", "HSE06 levels in VASP, 4 runs (97 to 102 atoms): 441 to 666 s each on 16 vCPUs (AMD EPYC).", "r²SCAN optical spectrum in VASP, 4 runs (97 to 102 atoms): 1,151 to 1,891 s each on 16 vCPUs (AMD EPYC)."]}